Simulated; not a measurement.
{"formula": "C5H6N4O3", "space_group": "P2_1/c", "property": "electric field gradients and quadrupole couplings", "method": {"name": "r²SCAN+rVV10", "program": "dft", "known_error": "In our tests on 74 crystals, 83 quadrupole couplings of various elements lay typically 10% from the measured ones, and within 25% four times in five, though small ones can be far off."}, "notes": ["The gradients are for atoms at rest. Vzz is the tensor's principal value of largest size. A coupling is the size of eQVzz/h, for the isotope's tabulated quadrupole moment Q (Stone, IAEA, INDC(NDS)-0833, 2021). A site's number counts its element's sites in the structure's order.", "Our tests had no ²H, and no ¹⁴N in a molecule. Where water or a CH₃, NH₃ or NH₄ group turns, a measured coupling is an average, and can be far smaller."], "caution": "Some of these results are doubtful; see the notes after them.", "structure": {"cell": {"a": 4.865, "b": 10.997, "c": 11.697, "beta": 102.18}, "sites": [["C", "4e", 0.0093, 0.0408, 0.1686], ["C", "4e", 0.1593, 0.65, 0.1785], ["C", "4e", 0.2369, 0.0097, 0.3727], ["C", "4e", 0.3858, 0.6997, 0.2675], ["C", "4e", 0.3961, 0.6723, 0.3876], ["H", "4e", 0.1383, 0.5413, 0.9329], ["H", "4e", 0.1929, 0.5761, 0.4988], ["H", "4e", 0.263, 0.2293, 0.5465], ["H", "4e", 0.356, 0.551, 0.8285], ["H", "4e", 0.3761, 0.0788, 0.4202], ["H", "4e", 0.4326, 0.2075, 0.9398], ["O", "4e", 0.1215, 0.6753, 0.0743], ["O", "4e", 0.1782, 0.5278, 0.637], ["O", "4e", 0.2277, 0.183, 0.7012], ["N", "4e", 0.0203, 0.0675, 0.2838], ["N", "4e", 0.1978, 0.5963, 0.4127], ["N", "4e", 0.4128, 0.2153, 0.0257], ["N", "4e", 0.4283, 0.2305, 0.7734]], "relaxed_in": "r²SCAN+rVV10", "starting_structure": "a measured one from the Crystallography Open Database"}, "values": {"sites": {"C1": {"Vzz_1e21_V_per_m2": 2.28, "asymmetry": 0.62}, "C2": {"Vzz_1e21_V_per_m2": 3.02, "asymmetry": 0.84}, "C3": {"Vzz_1e21_V_per_m2": 4.1, "asymmetry": 0.13}, "C4": {"Vzz_1e21_V_per_m2": 0.91, "asymmetry": 0.61}, "C5": {"Vzz_1e21_V_per_m2": 2.99, "asymmetry": 0.81}, "H1": {"Vzz_1e21_V_per_m2": 2.69, "asymmetry": 0.08, "isotope": "2H", "quadrupole_coupling_size_MHz": 0.186, "highest_NQR_line_MHz": 0.143}, "H2": {"Vzz_1e21_V_per_m2": 2.49, "asymmetry": 0.25, "isotope": "2H", "quadrupole_coupling_size_MHz": 0.172, "highest_NQR_line_MHz": 0.14}, "H3": {"Vzz_1e21_V_per_m2": 3.18, "asymmetry": 0.11, "isotope": "2H", "quadrupole_coupling_size_MHz": 0.22, "highest_NQR_line_MHz": 0.171}, "H4": {"Vzz_1e21_V_per_m2": 2.8, "asymmetry": 0.07, "isotope": "2H", "quadrupole_coupling_size_MHz": 0.193, "highest_NQR_line_MHz": 0.148}, "H5": {"Vzz_1e21_V_per_m2": 2.77, "asymmetry": 0.08, "isotope": "2H", "quadrupole_coupling_size_MHz": 0.191, "highest_NQR_line_MHz": 0.147}, "H6": {"Vzz_1e21_V_per_m2": 2.67, "asymmetry": 0.19, "isotope": "2H", "quadrupole_coupling_size_MHz": 0.185, "highest_NQR_line_MHz": 0.147}, "O1": {"Vzz_1e21_V_per_m2": -15.0, "asymmetry": 0.24, "isotope": "17O", "quadrupole_coupling_size_MHz": 9.29, "highest_NQR_line_MHz": 2.76}, "O2": {"Vzz_1e21_V_per_m2": -13.4, "asymmetry": 0.56, "isotope": "17O", "quadrupole_coupling_size_MHz": 8.32, "highest_NQR_line_MHz": 2.36}, "O3": {"Vzz_1e21_V_per_m2": -23.9, "asymmetry": 0.44, "isotope": "17O", "quadrupole_coupling_size_MHz": 14.8, "highest_NQR_line_MHz": 4.29}, "N1": {"Vzz_1e21_V_per_m2": -7.36, "asymmetry": 0.12, "Vzz_axis": "at 89° to its shortest bond (to C)", "isotope": "14N", "quadrupole_coupling_size_MHz": 3.64, "highest_NQR_line_MHz": 2.84}, "N2": {"Vzz_1e21_V_per_m2": -6.62, "asymmetry": 0.55, "Vzz_axis": "at 90° to the line to its nearest atom, an H", "isotope": "14N", "quadrupole_coupling_size_MHz": 3.27, "highest_NQR_line_MHz": 2.9}, "N3": {"Vzz_1e21_V_per_m2": -4.55, "asymmetry": 0.78, "Vzz_axis": "at 84° to the line to its nearest atom, an H", "isotope": "14N", "quadrupole_coupling_size_MHz": 2.25, "highest_NQR_line_MHz": 2.12}, "N4": {"Vzz_1e21_V_per_m2": -12.3, "asymmetry": 0.31, "Vzz_axis": "at 68° to its shortest bond (to O)", "isotope": "14N", "quadrupole_coupling_size_MHz": 6.09, "highest_NQR_line_MHz": 5.05}}}, "ground_state": {"method": "r²SCAN+rVV10", "program": "dft", "energy_above_hull_meV_per_atom": 231, "magnetic_order": "none"}, "notes_on_the_results": {"notes": ["By Löwdin's projections, N1's p orbital along the axis of Vzz holds 1.53 electrons, and the two across it 1.19 each on average; N2's p orbital along the axis of Vzz holds 1.56 electrons, and the two across it 1.25 each on average; N4's p orbital along the axis of Vzz holds 1.53 electrons, and the two across it 0.99 each on average. These counts move charge from anions to cations, so they compare only between sites with like neighbours, and to about 0.03 electron. In our tests such counts followed large changes of a gradient, but not always those of about 10%.", "Where the asymmetry is near 1, Vzz's sign and axis say little.", "The remaining notes are on the crystal's structure and ground state.", "In our tests on crystals of molecules, so narrow a gap in r²SCAN+rVV10 was typically 25 to 40% narrower than HSE06's, which may itself be too narrow."]}, "run_times": {"this_property": ["r²SCAN+rVV10 single point with electric field gradients (72 atoms, 72 k-points): 12 s on 16 vCPUs (AMD EPYC).", "r²SCAN+rVV10 single point (72 atoms, 72 k-points): 20 s on 16 vCPUs (AMD EPYC).", "Together these used 8.5 vCPU-minutes."]}}